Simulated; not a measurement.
{"formula": "Rb2KYbF6", "space_group": "P2_1/c", "property": "magnetic ground state among collinear orders", "method": {"name": "r²SCAN", "program": "dft", "known_error": "On compounds of Ce, Yb and the actinides in our tests, it told rightly whether a magnet has a net moment or is an antiferromagnet in 29 of 41, and gave moments to 30 of 43 that have no magnetic order. Its competing phases and elements may have used any of our builds. Put on one zero, their energies agreed within 0.13 meV per atom in nine of ten, but about one magnetic run in fifty ended in another state."}, "notes": ["The moments are spins alone, and a site's is that within a sphere whose radius is about 0.4 of its atom's shortest bond.", "The values with spin–orbit coupling rest on a further run, with no atom moved and the spins started along c. All the others leave it out.", "r²SCAN binds trivalent Yb too weakly, by about 0.6 eV for each Yb atom beyond its usual error, and divalent YbCl₂ by 0.4, in our tests against measurement. It also puts Yb's filled 4f levels too high, which narrows the gap of a compound of divalent Yb or closes it.", "Beside the open 4f shell of trivalent Ce, Eu or Yb, the gap in r²SCAN usually opens at the 4f levels, and was 4 to 8 times too narrow in our tests on five oxides.", "With spin–orbit coupling a gap in r²SCAN is usually too narrow, so it needn't be nearer the real one than the gap without."], "caution": "Some of these results are doubtful; see the notes after them.", "values": {"magnetic_order": "ferromagnetic", "kind_of_order_is_decided_in_this_method": false, "net_moment_μB_per_formula_unit": 1.0, "magnetisation_T": 0.06, "site_moments_μB": {"Yb": 0.96}, "with_spin_orbit": {"sizes_of_spin_moments_μB": {"Yb": 0.89}, "net_spin_moment_μB_per_formula_unit": 0.92}, "without_it_on_the_same_k_points": {"sizes_of_spin_moments_μB": {"Yb": 0.96}, "net_spin_moment_μB_per_formula_unit": 1.0}}, "structure": {"cell": {"a": 6.456, "b": 6.59, "c": 11.147, "beta": 124.99}, "sites": [["Rb", "4e", 0.2363, 0.0421, 0.7485], ["K", "2a", 0, 0, 0], ["Yb", "2d", 0.5, 0, 0.5], ["F", "4e", 0.1939, 0.1866, 0.4589], ["F", "4e", 0.2649, 0.7386, 0.4491], ["F", "4e", 0.3616, 0.0369, 0.275]], "relaxed_in": "r²SCAN", "starting_structure": "a guess, made by putting other elements into another crystal's structure, and relaxing or resizing it with learned potentials"}, "ground_state": {"method": "r²SCAN", "program": "dft", "energy_above_hull_meV_per_atom": 0}, "notes_on_the_results": {"notes": ["The lowest orders that were compared lie within 1 meV per magnetic atom of each other, so in this method the crystal would order only below about 10 K, if at all, unless other pairs of spins couple more strongly.", "The magnetic order is undecided, since the lowest states are too close to rank with confidence. One of them has opposed spins and no net moment, and the values are for another.", "This is the lowest state found from nine collinear starts. With the full k-points, and relaxed only where that promised a gain, the best other state, in which the share of Yb–Yb pairs that are opposed is all at 6.46 Å, half at 6.47 Å and none at 6.59 Å, lies within 0.1 meV per Yb of it."]}}